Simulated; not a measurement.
{"formula": "Ba2V2Te2O11", "space_group": "P2_1/m", "property": "each d shell's own U and V, and the gap and moments with them", "method": {"name": "linear response for U and V, starting from the crystal as relaxed in r²SCAN", "program": "dft", "settings": {"element": "V"}, "run_in": "PBEsol+U+V", "as_run": ["The DFT code calculated U and V by linear response in PBEsol, without spin and with no atom moved, and repeated that until they were self-consistent."], "by_quantity": ["band gap: PBEsol with its own U and V"], "in_general": "U, the repulsion within a d shell, and V, that with the ligands' p shells, come from their occupations' response to shifted levels, self-consistently in PBEsol, on the ground state's structure and magnetic order. A U belongs to its functional and orbitals, here the 2+ ions'. Gaps missed measured ones by 0.7 eV on average. A 3d oxide's valence top can be falsely O p, as in LiCoO₂. The DFT code calculates the states, their responses and each U and V. Our own scripts take means, gaps and orbitals' shares from its outputs, and the middle of any V that it gives only as a range.", "caveats": ["U and V are calculated, but the orbitals on which they act were chosen here partly for giving gaps nearer to some measured ones, perhaps including this crystal's."]}, "notes": ["The DFT code calculated U and V by linear response in PBEsol, without spin and with no atom moved, and repeated that until they were self-consistent."], "values": {"mean_U_by_linear_response_in_eV": 6.51, "mean_V_to_the_ligands_by_linear_response_in_eV": 1.74, "band_gap_by_PBEsol+U+V_in_eV": 3.82, "largest_moment_of_an_atom_by_PBEsol+U+V_in_μB": 0, "d_share_of_the_valence-band_top_by_PBEsol+U+V_in_%": 1}, "structure": {"cell": {"a": 7.525, "b": 7.684, "c": 9.629, "beta": 93.81}, "sites": [["Ba", "2e", 0.1313, 0.25, 0.3556], ["Ba", "2e", 0.8662, 0.25, 0.9275], ["V", "2e", 0.3887, 0.25, 0.0754], ["V", "2e", 0.6854, 0.25, 0.5131], ["Te", "4f", 0.289, 0.0359, 0.7382], ["O", "2e", 0.1959, 0.25, 0.6464], ["O", "2e", 0.3385, 0.25, 0.8896], ["O", "2e", 0.4846, 0.25, 0.4346], ["O", "2e", 0.6145, 0.25, 0.1175], ["O", "2e", 0.6787, 0.25, 0.6832], ["O", "4f", 0.082, 0.5195, 0.8195], ["O", "4f", 0.1949, 0.5676, 0.5507], ["O", "4f", 0.2957, 0.0751, 0.1422]], "relaxed_in": "r²SCAN", "starting_structure": "a measured one from the Crystallography Open Database"}, "notes_on_the_results": {"notes": ["U: V1 6.56 and V2 6.45 eV. V: V–O 1.61 to 1.93 eV at 1.64 Å and 1.66 eV at 1.80 Å, with 1.62 to 1.82 eV at lengths between.", "Raising the d levels of one V atom drives electrons out of its shell at 0.450 per eV with the potential held, and at 0.123 once the other electrons have responded, on average over the V atoms. U is roughly the difference of those two rates' reciprocals.", "Occupations of the natural d orbitals, out of 1: V1, 3.18 electrons, 0.36 × 2, 0.32, 0.27 × 2 of each spin; V2, 3.16 electrons, 0.37, 0.35, 0.32, 0.28, 0.25 of each spin.", "Band gap: U and V give 3.82 eV, the same U alone gives 3.58 eV, and plain PBEsol gives 3.25 eV.", "Within 0.3 eV of the k-mesh's band edges, the valence band is 80% O p and 8% Te p, and the conduction band 47% Te p, 20% O p, 12% V d and 22% other orbitals. Here d is counted on the 2+ ions' orbitals, and the other orbitals are all the rest, such as s bands and the other cations' empty shells."]}, "run_times": {"this_calculation": ["PBEsol+U+V self-consistent Hubbard parameters by DFPT with ground states and bands (34 atoms, 4 k-points, 4-point q-mesh): 13 min on 32 vCPUs (AMD EPYC)."]}}